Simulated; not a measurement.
{"formula": "CaBiSc2O6", "space_group": "R3", "property": "band gap", "method": {"name": "HSE06, without phonons or spin–orbit coupling, but for the values that name the coupling", "program": "dft", "known_error": "We have no test on such magnets, and in our tests on 44 magnetic insulators of 3d metals HSE06 missed the measured gap by 0.7 eV on average."}, "notes": ["Whether the gap is direct is judged in the zone of the magnetic cell, which is twice as large as the crystal's primitive cell and folds its bands.", "That is with the moments along c, and is only an estimate, since a magnet's band edges may be other states in the two methods.", "The remaining notes are on the crystal's structure and ground state.", "r²SCAN can choose the wrong magnetic order, or give one to a crystal that really has none."], "caution": "The crystal's structure or ground state is in some doubt; see the notes after the results.", "values": {"band_gap_eV": 1.29, "gap_type": "indirect", "least_direct_gap_eV": 1.36, "band_gap_with_spin_orbit_eV": 1.29, "sizes_of_the_largest_moments_within_atomic_spheres_μB": {"O": 0.2, "Bi": 0.12}}, "structure": {"cell": {"a": 5.605, "c": 14.448}, "sites": [["Ca", "3a", 0, 0, 0], ["Bi", "3a", 0, 0, 0.4902], ["Sc", "3a", 0, 0, 0.2765], ["Sc", "3a", 0, 0, 0.7768], ["O", "9b", 0.017, 0.3915, 0.5414], ["O", "9b", 0.0265, 0.6162, 0.0457]], "relaxed_in": "r²SCAN", "starting_structure": "a calculated one from the Alexandria database"}, "ground_state": {"method": "r²SCAN", "program": "dft", "energy_above_hull_meV_per_atom": 76, "band_gap_eV": 0.55, "band_gap_with_spin_orbit_eV": 0.55, "magnetic_order": "antiferromagnetic", "kind_of_order_is_decided_in_this_method": false}, "notes_on_the_results": {"notes": ["Spin–orbit coupling doesn't change the gap in r²SCAN on this structure, and so is taken not to change HSE06's.", "The coupling changes the ground state's gap by at most a third, and on average narrows its direct gaps by under a third of the least one, so the bands are taken not to be inverted by it.", "The remaining notes are on the crystal's structure and ground state.", "The magnetic order is undecided, since the lowest states are too close to rank with confidence.", "The gap depends on the order: in r²SCAN and on the same k-points, another state, with a net moment of 1.0 μB per formula unit, has a gap that is 0.30 eV narrower.", "By the formula's charges, its Bi has a partly filled s shell, so in the real crystal those ions may split into two valences, and have no moments. In our tests the lowest forms of BaBiO₃, SrBiO₃ and BiO₂ had two Bi sites and no moments."]}, "run_times": {"this_property": ["HSE06 single point with band energies (20 atoms, 32 k-points, bands at 4 k-points, spin-polarised): 89 s on 16 vCPUs (AMD EPYC)."]}}